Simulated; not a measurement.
{"formula": "Rb3TaTe2S2", "space_group": "Fmm2", "property": "orbital make-up of the electronic states", "method": {"name": "r²SCAN+rVV10, with Löwdin's projections of the states", "program": "our DFT code", "known_error": "In our tests on 61 crystals, our DFT code and VASP agreed within 0.05 eV on a centre and 1 point on a share nine times in ten, but another choice of orbitals often changes a share by 10 to 60% of itself, and typically moves a centre by 0.1 eV, or by 0.3 for an early metal's d and 0.7 for a metal's p."}, "notes": ["Our DFT code projects the states on free atoms' orbitals, made orthogonal by Löwdin's method, and our own script averages over energy, so counts and shares are approximate.", "A shell's centre is the mean energy of the middle 80% of its filled states, over all its element's atoms, and its marks are the means around their 10% and 90% points. Its count includes its share of the bonds, so a formally empty shell has one too.", "Energies are from the valence-band top, and states are counted down to −17 eV. A shell may have gaps between its marks, so its centre is a mean and needn't be a level. Weight in a distant band can pull a mark far out, and the centre too.", "The shares of the highest filled and the lowest empty state are means over any states that are degenerate with them. Those within 0.3 eV can differ, since a flatter band nearby can outweigh that state.", "The rest of the states lies in shells that aren't named, such as most elements' outer s, or in no orbital, as between the atoms. Most metals' empty p shells aren't projected on, so their neighbours' counts and shares take in part of that weight.", "These states are calculated without spin–orbit coupling, which would split Rb 4p, Ta 5d and Te 5p.", "The remaining notes are on the crystal's structure and ground state.", "The gap in r²SCAN+rVV10 is typically 20 to 30% too narrow, by our tests."], "values": {"filled_shells": {"Rb 4p": {"electrons_per_atom": 6.0, "centre_eV": -10.64, "lower_mark_eV": -10.9, "upper_mark_eV": -10.2}, "Ta 5d": {"electrons_per_atom": 3.7, "centre_eV": null, "lower_mark_eV": null, "upper_mark_eV": -1.4}, "Te 5s": {"electrons_per_atom": 1.8, "centre_eV": -9.59, "lower_mark_eV": -10.5, "upper_mark_eV": -8.9}, "Te 5p": {"electrons_per_atom": 4.9, "centre_eV": -1.07, "lower_mark_eV": -2.3, "upper_mark_eV": -0.4}, "S 3p": {"electrons_per_atom": 4.8, "centre_eV": -1.97, "lower_mark_eV": -2.9, "upper_mark_eV": -0.7}}, "shares_within_0.3_eV_of_the_valence_band_top_percent": {"Te 5p": 88, "S 3p": 8, "Ta 5d": 1, "the rest": 3}, "shares_within_0.3_eV_of_the_conduction_band_bottom_percent": {"Ta 5d": 60, "Te 5p": 9, "S 3p": 8, "the rest": 22}, "shares_of_the_highest_filled_state_percent": {"Te 5p": 88, "S 3p": 10, "the rest": 1}, "shares_of_the_lowest_empty_state_percent": {"Ta 5d": 63, "S 3p": 6, "Te 5p": 4, "the rest": 27}}, "structure": {"cell": {"a": 11.121, "b": 12.401, "c": 8.716}, "sites": [["Rb", "4a", 0, 0, 0], ["Rb", "8b", 0.25, 0.25, 0.108], ["Ta", "4a", 0, 0, 0.5262], ["Te", "8c", 0, 0.1777, 0.3562], ["S", "8d", 0.1641, 0, 0.6764]], "relaxed_in": "r²SCAN+rVV10", "starting_structure": "a calculated one from the Open Quantum Materials Database"}, "ground_state": {"method": "r²SCAN+rVV10", "program": "our DFT code", "energy_above_hull_meV_per_atom": 26, "magnetic_order": "none"}, "notes_on_the_results": {"notes": ["Part of Ta 5d lies far down, among the s bands, which pull its lower mark down to −7.0 eV, and can pull its centre too, which comes out at −2.28 eV, so neither is given as a value.", "The highest energy at which Rb 4p holds most of the states is −10.20 eV, and the next band begins 0.35 eV above that."]}, "run_times": {"this_property": ["Our DFT code, r²SCAN+rVV10 single point with density of states (8 atoms, 4×4×4 k-mesh, 9×9×9 k-mesh for the density of states): 62 s on 16 vCPUs (Intel Xeon)."]}}